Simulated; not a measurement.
{"fragment": "cyclo[CH2CH2CH2CH2CH2CH2]", "formula": "C6H12", "face": "Al₃Ti(110)", "about": "Part of a network of reactions for the thermal atomic layer deposition of Al3Ti on itself. The slab was cut from the crystal at rev-vdW-DF2's lattice (a = 3.833, c = 8.610 Å), and is 8.1 Å thick, with its lowest 57% of atoms held and Al outermost. In rev-vdW-DF2 it had the lowest surface energy of 23 endings of 9 low-index faces that aren't polar, each in its smallest cell, at chemical potentials midway between those of the film's equilibria with its two neighbouring solids. In rev-vdW-DF2's tests of this slab with Cl, CO and an adatom, a finer k-mesh than the energies' moved an energy of adsorption by up to 0.03 eV (1.9%), a wider cell (where the site was the same) by 0.007 eV (0.5%), and more held layers by 0.07 eV (4.5%), where the percentages are of those energies' mean size.", "method": "Plane-wave PAW DFT. rev-vdW-DF2 made the structures and vibrations, from starts that learned potentials proposed, and r²SCAN+rVV10, optB88-vdW and RPBE are single points on those structures. optB88-vdW is close kin to rev-vdW-DF2, so their agreement shows little, and RPBE has no dispersion, so it binds large fragments too weakly. A star marks what is adsorbed. Each fragment is alone in its cell on a clean face, where a film that grows is crowded and rough. Energies are electronic, with no zero-point energy unless they say so. The slab is Al66Ti18, with its lowest 48 atoms held, in a cell of 1.40 nm² by 27.5 Å, with a dipole correction. Its k-mesh is 2×2 shifted for structures and 3×3 shifted for energies, which are extrapolated from a Gaussian smearing of 0.2 eV. Each energy had a search for lower electronic states. rev-vdW-DF2's also tested for a magnet, and the other methods have spin only where it found one. Free molecules and solids were relaxed in rev-vdW-DF2 too, in cells and meshes of their own, and each method has one cutoff for them and the slab. Atoms count as bonded within 1.22 times the sum of their covalent radii plus 0.1 Å, and hollows of different stacking aren't told apart. Wavenumbers are with the slab held still, so by the reduced mass the stretch of a bond to one of its atoms is too low, by up to about half where that atom is much the lighter.", "search": "The learned potential PET-MAD relaxed 112 starts, which were made by docking it at random sites. It then tried 96 changes to the lowest. Another learned potential relaxed 144 more starts. DFT relaxed 5 of the proposed structures.", "known_errors": ["Against 9 binding energies of H, O and small molecules on Ru, Rh and Ir, derived from measurements, the mean absolute error was 0.33 eV (29% of the mean size) in rev-vdW-DF2, 0.49 (43%) in r²SCAN+rVV10, 0.33 (29%) in optB88-vdW and 0.29 (25%) in RPBE. In rev-vdW-DF2, all of them were too strong. RPBE's error is mostly that of NH₃ and two alkanes, which it binds too weakly or not at all. In rev-vdW-DF2, 7 differences between them of over 0.2 eV (0.61 on average) were 25% off, and 100% had the right sign. So rev-vdW-DF2 missed our pass mark (0.2 eV and 25%, with differences under 50% off and 85% right in sign). Trends between faces are barely tested. No measured case had a halogen, a precursor or a large ligand, or was on Mo or a compound.", "A random 75 early fragments were searched again, about three times as hard and from another seed. In rev-vdW-DF2 that found a state over 0.1 eV lower (3% of a mean formation energy) in 6 of them, by at most 0.8 eV. The larger ones among them had had about 50 to 65 starts on PET-MAD, where later ones have 112."], "adsorption_energy_eV": {"reaction": "cyclo[CH2CH2CH2CH2CH2CH2](g) → cyclo[CH2CH2CH2CH2CH2CH2]*", "rev-vdW-DF2": -0.41, "r²SCAN+rVV10": -0.39, "optB88-vdW": -0.5, "RPBE": 0.18, "range": "0.68 eV, 184% of their mean size (0.11 eV without RPBE)", "signs": "differ, but only by RPBE's"}, "formation_energy_eV": {"reaction": "6 CH4(g) → cyclo[CH2CH2CH2CH2CH2CH2]* + 6 H2(g)", "rev-vdW-DF2": 3.4, "r²SCAN+rVV10": 3.96, "optB88-vdW": 3.32, "RPBE": 4.9, "range": "1.58 eV, 41% of their mean size (0.64 eV without RPBE)", "signs": "agree"}, "desorption": {"about": "Whole, by detailed balance with an ideal gas, assuming that every collision sticks with no barrier, on 15 sites a nm². It may react sooner. The adsorbate's atoms vibrate harmonically on a rigid slab, with imaginary modes and those under 50 cm⁻¹ raised to that, which understates the entropy of what is loosely bound.", "°C": [200, 300, 400], "rev-vdW-DF2_zero_point_change_on_adsorbing_eV": -0.0, "free_energy_of_adsorption_at_10_Pa_eV": {"rev-vdW-DF2": [0.69, 0.9, 1.12], "r²SCAN+rVV10": [0.71, 0.93, 1.14], "optB88-vdW": [0.59, 0.81, 1.02]}, "log10_rate_constant_per_s": {"rev-vdW-DF2": [11.3, 11.8, 12.2], "r²SCAN+rVV10": [11.5, 12.1, 12.4], "optB88-vdW": [10.3, 11.0, 11.5], "range": [1.2, 1.1, 0.9]}, "unbound_at_this_structure_or_too_weakly_bound_for_a_rate_in": ["RPBE"]}, "in_rev-vdW-DF2": {"bonded": "no bond to the slab", "bonds_to_the_slab_Å": "none, and the nearest contact is 2.67 Å", "own_bonds_Å": {"C1–C4": 1.53, "C4–C7": 1.53, "C7–C10": 1.53, "C10–C13": 1.53, "C1–C16": 1.53, "C13–C16": 1.53}, "bader_charge_e": -0.09, "bader_charges_e": {"C1": 0.04, "C4": 0.04, "C7": 0.04, "C10": 0.05, "C13": 0.04, "C16": 0.04}, "work_function_eV": {"clean": 4.3, "with_it": 4.18}, "largest_move_of_a_slab_atom_Å": 0.01, "wavenumbers_cm-1": "28 36 48 52 59 65 230 235 372 420 422 503 764 769 791 852 853 883 885 1011 1017 1018 1039 1080 1088 1138 1236 1242 1247 1251 1304 1314 1321 1326 1338 1339 1415 1423 1427 1430 1433 1447 2819 2876 2890 2898 2907 2910 2932 2944 2948 2950 2953 2956", "structure_Å": "C1 0.00 0.00 3.29; H2 0.05 -0.13 2.19; H3 -0.92 0.57 3.49; C4 1.23 0.78 3.75; H5 1.28 1.75 3.22; H6 1.14 1.02 4.83; C7 2.52 -0.01 3.51; H8 3.40 0.55 3.87; H9 2.66 -0.15 2.42; C10 2.46 -1.39 4.17; H11 2.43 -1.27 5.27; H12 3.37 -1.97 3.94; C13 1.22 -2.17 3.73; H14 1.31 -2.40 2.65; H15 1.17 -3.15 4.24; C16 -0.07 -1.38 3.96; H17 -0.23 -1.25 5.05; H18 -0.94 -1.94 3.58"}, "run_times": ["a search for a fragment's poses with the learned potential PET-MAD (102 atoms): 582 s on 16 vCPUs (AMD EPYC).", "relaxations with a learned potential, and not DFT (102 atoms): 22 s on one shared H100.", "rev-vdW-DF2 relaxation of a slab, 6 runs (84 to 102 atoms): 22 to 354 s each on 16 vCPUs (AMD EPYC, Intel Xeon).", "rev-vdW-DF2 single point on a slab, with a search for lower electronic states, 3 runs (84 to 102 atoms): 15 to 261 s each on 16 vCPUs (AMD EPYC).", "r²SCAN+rVV10 single point on a slab, with a search for lower electronic states, 2 runs (84 to 102 atoms): 85 to 105 s each on 16 vCPUs (AMD EPYC).", "optB88-vdW single point on a slab, with a search for lower electronic states, 2 runs (84 to 102 atoms): 29 to 54 s each on 16 vCPUs (AMD EPYC).", "RPBE single point on a slab, with a search for lower electronic states, 2 runs (84 to 102 atoms): 21 to 162 s each on 16 vCPUs (AMD EPYC, Intel Xeon).", "rev-vdW-DF2 force constants of an adsorbate by finite differences in the DFT code, 3 runs (102 atoms): 379 to 1,356 s each on 16 vCPUs (AMD EPYC, Intel Xeon)."]}